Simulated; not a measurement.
{"material": "amorphous SiO₂/largely crystalline HfO₂ with an oxide layer of 50% Be and 50% Ga", "family": "dipole layers between amorphous silica and largely crystalline hafnia", "design": {"dopant": "Be", "codopant": "Ga", "share": 50}, "added_cations_1e14_per_cm2": {"Be": 3.63, "Ga": 3.63}, "method": "Learned potentials made this structure. NEP89 quenched the two films, and PET-MAD relaxed them, and then, with every mass set to 25 u, melted the middle of the stack at 5000 K, held it at 3200 K for 4.5 ps, cooled it to 1400 K in 9 ps and then to 100 K, and relaxed it. r²SCAN in our DFT code at 500 eV (PAW, Γ point, dipole correction) then relaxed it for up to 12 steps, towards 0.12 eV/Å. Atoms tagged 0 stayed where the potentials put them, and those tagged 2 moved as one body. The undoped stacks' and crystalline oxides' values were calculated beforehand in our DFT code, with the same PAW files. A threshold shift is the vacuum step of a blank, which is the same stack with a layer of HfO₂, less this stack's.", "check_against_measurements": {"summary": "This method missed its check against measured shifts twice. At first, against the stack with no layer, only three of La, Al, Y, Mg and Sc had the right sign, where four were asked. The blank was brought in after that, and Ti, Ta, Sr and three lanthanides were tried, the last with Y standing in for them in the melt. Differences between layers were then 0.32 V off (root mean square), where 0.25 was allowed and predicting no change gives 0.44. Against the blank, ten of the 11 shifts were too negative, and two of the three measured as positive weren't reproduced. The most negative shift was about twice the largest reported for it, and for the four new elements with negative measured shifts, differences were no better than predicting none. So the check supports a large change's direction, and not its size. Most measured doses are unknown, and two values are inferred from abstracts. The other elements, and the gap, thickness and energy, are unchecked.", "properties": {"threshold shift": {"bar": "missed, with differences between layers 0.32 V off, where 0.25 was allowed and predicting no change gives 0.44, and two of three measured positive shifts not reproduced", "least_change_taken_as_resolved": "0.75 V"}}}, "limits": "There is no silicon channel, gate metal or fixed charge, and the layer was put at the interface by hand. The potentials have no explicit long-range electrostatics. PET-MAD's energies favour large dipoles more than r²SCAN's do, so it probably exaggerates differences between layers. The slab's free faces can set its gap. The melt's height is fixed by an assumed volume for each oxide, which the added thickness mostly repeats.", "zero_of_the_shifts": "The blank only adds HfO₂ to HfO₂, which should shift nothing, yet its vacuum step lies 0.26 ± 0.05 V from that of the stack with no layer, for an unknown cause. So the zero of these shifts is unsure by about that much, and those from the blank were mostly more negative than the measured ones.", "cells": 126, "threshold_shift_V": {"mean": 0.03, "standard_error": 0.076}, "added_thickness_angstrom": {"mean": 1.609, "standard_error": 0.021}, "slab_gap_r2SCAN_plus_HSE06_opening_eV": {"mean": 4.886, "standard_error": 0.057}, "energy_per_cation_from_crystalline_oxide_eV": {"mean": 0.483, "standard_error": 0.032}, "single_cells_shifts_V": [0.07, -0.23, 0.51, 1.14, -0.49, 0.4, -0.36, -0.04, 1.02, 0.45, 0.51, -1.72, 0.65, 0.28, 0.81, -0.34, -0.55, -0.64, -1.09, 0.16, -2.48, 0.38, -0.29, 0.22, -0.52, 1.49, 0.65, 0.02, 0.47, 0.11, 0.12, -0.35, 1.08, -0.87, 0.14, -3.25, 0.6, -0.13, -0.26, 0.5, -0.44, -0.87, -0.57, -0.64, 0.09, 1.33, -0.71, 2.01, 0.05, -0.43, -0.76, 1.03, 0.08, 0.66, 0.54, 0.27, 0.82, -0.58, -0.28, -0.29, 1.22, -0.21, 0.65, -1.04, -0.73, 0.63, 0.32, -0.21, 0.24, -0.09, 1.76, 0.43, 1.34, 0.17, -0.39, -0.44, -0.16, 0.46, -0.54, -0.78, -1.69, -0.11, -1.59, -0.56, -1.2, 0.43, 0.62, -1.12, -0.34, 0.43, 0.19, 0.14, -1.09, 0.78, 0.14, 0.83, -0.07, -1.46, -0.17, 0.99, 0.48, -1.07, 1.82, -0.29, -0.73, -0.72, 0.69, -1.19, 0.75, -0.49, 0.67, -0.37, 0.7, -0.21, 1.52, 1.6, 0.74, -1.31, -0.36, 1.05, 0.48, 0.63, 0.52, 0.31, 0.78, 0.51], "report": "Means over 126 cells, each ± its standard error. Learned potentials melted, quenched and relaxed them, and r²SCAN relaxed their middles further.\nLeft out: 1 because the gap was under 0.2 eV; 1 because an atom of the melt reached an outer face.\nThreshold shift from the blank: +0.03 ± 0.08 V. Single cells scatter by 0.85 V, with quartiles of −0.47, +0.10 and +0.62 V.\nThat is a dipole of +0.01 ± 0.03 D for each added cation, counted positive where the hafnia's side is positive.\nFrom the stack with no layer, the shift would be +0.29 ± 0.08 V. The check against measurements didn't settle which zero is better.\nFormal ionic charges on the same atoms, with no electronic screening, would give −0.57 ± 0.25 V from the blank.\nIn 4 of the cells, HSE06 at fixed atoms moves the shift by +0.01 ± 0.02 V. That isn't included.\nNo measured shift was compared for Be.\nNo measured shift was compared for Ga.\nBe: effective coordination number 3.2, with Be–O bonds of 1.58 Å. Of its oxygens, 44% also bind Si and 57% Hf. Its depths have a standard deviation of 2.1 Å.\nGa: effective coordination number 4.0, with Ga–O bonds of 1.87 Å. Of its oxygens, 39% also bind Si and 61% Hf. Its depths have a standard deviation of 1.8 Å.\nAgainst the stack with no layer, Si–O–Si bridges change by −2.6 ± 0.2 a cell, and oxygens on just one Si by +5.3 ± 0.4. Against the blank, whose HfO₂ itself opens about two bridges, they change by −0.6 ± 0.2 and +1.2 ± 0.4.\nThickness added to the stack with no layer: +1.61 ± 0.02 Å. The melt was held 1.54 Å taller, by an assumed 21.2 Å³ for each added cation with its oxygen, so this thickness mostly repeats an input.\nGap of the whole slab: 4.89 ± 0.06 eV, against 5.09 in the blank. It is r²SCAN's mean of 3.77 eV, plus the 1.12 eV that HSE06 adds in 4 of the cells.\nIn r²SCAN the highest filled state lies 95% on O, with 33% in the two unmelted outer layers. In r²SCAN the lowest empty state lies 47% on O, 37% on Hf, 10% on Ga, with 45% in the two unmelted outer layers. A state's shares are as our DFT code divides it among the atoms, and another division would give other shares.\nEnergy to take in a cation from BeO (space group 186, relaxed in r²SCAN in VASP) and Ga₂O₃ (space group 12, relaxed in r²SCAN in VASP): +0.48 ± 0.03 eV. It includes what the fast quench leaves in the glass.\nr²SCAN's root mean square force on the melted atoms was 0.18 eV/Å before it relaxed them. The largest force left in a cell has a median of 0.10 eV/Å, and is at most 3.57.", "run_times": ["melt and quench of 2 cells with the learned potential PET-MAD, 64 runs (162 atoms): 2,162 to 5,181 s each on 4 vCPUs (AMD EPYC, Intel Xeon).", "r²SCAN relaxation in our DFT code, 127 runs (162 atoms): 99 to 544 s each on 16 vCPUs (AMD EPYC, Intel Xeon).", "HSE06 single point in our DFT code, 4 runs (162 atoms): 390 to 727 s each on 16 vCPUs (AMD EPYC, Intel Xeon)."]}